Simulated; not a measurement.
{"formula": "Eu9MgB20O41S2", "space_group": "P6_3/m", "property": "the elastic constants, and the bulk, shear and Young's moduli", "method": {"name": "small strains, starting from the crystal as relaxed in PBE", "program": "our DFT code", "run_in": "PBE", "as_run": ["Our DFT code strained the relaxed crystal, in PBE."], "in_general": "The cell is strained slightly along each independent direction, its atoms are relaxed, and the elastic constants are read from the stresses, in the ground state's own method and magnetic order. The moduli are Hill's means for a dense polycrystal at 0 K. They say how a perfect crystal gives at first, and nothing of when it yields or breaks. Our DFT code, VASP or ABINIT gives the forces and stresses, and our own scripts fit the constants to them. Outside our DFT code they also relax the atoms, and they correct VASP's stress for its cutoff.", "caveats": ["The ground state's runs didn't search the filling of the open d or f shell, so a state of lower energy, perhaps with a gap, may have been missed."]}, "notes": ["Our DFT code strained the relaxed crystal, in PBE."], "structure": {"cell": {"a": 8.347, "c": 25.256}, "sites": [["Eu", "6h", 0.0835, 0.3166, 0.25], ["Eu", "12i", 0.1109, 0.7687, 0.6011], ["Mg", "2b", 0, 0, 0], ["B", "4f", "1/3", "2/3", 0.5271], ["B", "12i", 0.137, 0.5017, 0.7001], ["B", "12i", 0.1347, 0.7286, 0.0401], ["B", "12i", 0.1455, 0.629, 0.135], ["O", "4f", "1/3", "2/3", 0.5845], ["O", "6h", 0.4201, 0.3911, 0.25], ["O", "12i", 0.0266, 0.3969, 0.6554], ["O", "12i", 0.0801, 0.8541, 0.0534], ["O", "12i", 0.117, 0.5964, 0.0764], ["O", "12i", 0.1794, 0.6965, 0.6965], ["O", "12i", 0.1856, 0.4819, 0.1526], ["O", "12i", 0.2017, 0.7291, 0.5102], ["S", "4e", 0, 0, 0.1844]], "relaxed_in": "PBE", "starting_structure": "a measured one from the Crystallography Open Database"}, "values": {"bulk_modulus_in_GPa": null, "shear_modulus_in_GPa": null, "Young's_modulus_in_GPa": null}, "notes_on_the_results": {"notes": ["Stiffness: no result. A strained cell's electrons did not reach self-consistency."]}, "run_times": {"this_calculation": ["Our DFT code, PBE relaxation in a fixed cell for the elastic constants, 2 runs (146 atoms, 50 k-points, spin-polarised, 9 steps): 58 to 95 min each on 16 vCPUs.", "Our DFT code, PBE relaxation in a fixed cell for the elastic constants, with its SCF unconverged, 6 runs (146 atoms, 50 k-points, spin-polarised): 35 to 93 min each on 32 vCPUs, summing to 5.5 h.", "Together these used 217 vCPU-hours."]}}